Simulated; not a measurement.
{"material": "an amorphous solid of 11.0% Si, 89.0% Te by atoms", "nominal_atomic_percent": {"Si": 11.0, "Te": 89.0}, "how_its_cells_were_made": "A learned potential (a NEP) cooled 6 melts of about 100 atoms (starting temperature 1200 K) at 0.7 K/ps, under 0.3 GPa, and another, PET-MAD, annealed them. VASP, in r²SCAN+rVV10 without spin, then relaxed each glass's atoms and volume at 0 K. The melts were cooled under a load, which was chosen to bring six trial glasses near their measured densities. So fast a quench leaves more disorder than a real glass has, and the composition may really crystallise or unmix.", "cell": "Number 6 of 6. One cell's values scatter about the glass's.", "atoms_in_the_cell": {"Si": 11, "Te": 89}, "structure": {"method": "A learned potential's quench, last relaxed in r²SCAN+rVV10 by our DFT code.", "cubic_cell_side_angstrom": 15.391, "positions_angstrom": {"Si": [[5.57, 2.91, 3.18], [7.8, 10.56, 7.01], [2.34, 12.35, 13.76], [1.2, 12.69, 6.08], [6.97, 10.71, 3.43], [5.34, 2.65, 9.49], [2.42, 0.76, 13.22], [14.35, 11.09, 9.08], [13.56, 2.44, 6.4], [9.71, 14.38, 13.95], [6.63, 12.56, 6.58]], "Te": [[1.58, 8.27, 9.92], [3.58, 0.7, 6.3], [1.51, 1.88, 4.18], [13.17, 4.76, 10.81], [7.55, 6.34, 1.85], [0.06, 8.17, 6.91], [13.48, 12.14, 2.96], [9.9, 1.39, 14.71], [2.99, 15.18, 10.95], [10.11, 14.81, 7.13], [8.2, 11.12, 13.63], [8.97, 14.06, 11.54], [9.68, 6.82, 13.87], [4.24, 11.93, 12.13], [0.08, 2.41, 1.72], [3.54, 7.38, 8.2], [9.02, 3.21, 10.43], [7.44, 3.06, 8.16], [3.28, 2.8, 8.06], [3.01, 7.7, 13.04], [10.15, 5.21, 0.73], [13.36, 8.83, 9.67], [5.13, 4.79, 4.75], [10.23, 13.24, 4.88], [10.29, 10.66, 7.13], [10.88, 8.07, 5.93], [13.64, 14.33, 7.96], [14.37, 7.98, 4.27], [12.71, 1.45, 2.39], [3.89, 6.35, 15.28], [12.69, 12.69, 10.17], [6.85, 6.76, 14.32], [9.14, 9.38, 10.79], [3.56, 11.67, 2.25], [14.37, 10.13, 13.98], [10.38, 0.75, 10.34], [7.76, 13.31, 15.23], [13.86, 5.93, 7.41], [11.69, 2.53, 12.77], [11.44, 3.77, 6.75], [0.05, 4.04, 5.82], [2.48, 5.29, 3.28], [11.57, 12.72, 14.54], [13.63, 1.69, 8.83], [1.35, 11.27, 9.99], [5.71, 1.0, 0.01], [9.81, 6.76, 10.07], [0.16, 10.21, 3.26], [11.26, 5.31, 4.41], [0.05, 5.17, 1.59], [4.87, 4.56, 11.1], [3.92, 2.65, 13.93], [9.29, 9.21, 0.53], [15.25, 13.76, 1.58], [6.86, 10.12, 9.37], [13.77, 14.39, 14.46], [6.85, 1.29, 4.64], [2.86, 10.8, 6.43], [6.75, 3.57, 1.01], [10.09, 15.1, 2.65], [6.05, 12.95, 4.13], [3.69, 1.44, 2.28], [8.98, 6.67, 7.43], [5.62, 0.5, 10.85], [8.31, 5.18, 4.52], [0.09, 1.73, 13.03], [9.33, 2.12, 3.83], [1.24, 14.76, 7.57], [5.88, 10.08, 1.3], [2.04, 10.53, 0.1], [5.27, 9.51, 13.1], [5.76, 6.74, 9.67], [6.78, 9.0, 5.3], [13.68, 7.99, 0.33], [1.21, 4.27, 12.89], [14.24, 11.63, 6.55], [4.55, 12.25, 8.05], [0.17, 12.73, 12.41], [11.7, 8.89, 2.06], [3.24, 7.71, 2.25], [2.61, 14.47, 15.12], [12.72, 4.18, 14.91], [1.89, 13.66, 3.86], [13.21, 6.3, 13.13], [7.4, 14.58, 7.83], [9.36, 11.15, 2.61], [12.29, 10.05, 11.99], [0.52, 4.9, 10.23], [13.39, 0.41, 4.88]]}}, "density": {"method": "The volume that VASP's r²SCAN+rVV10 gave after the learned potential's quench.", "known_error": "It was about 4% under the measured density in 32 chalcogenide glasses and films.", "g_per_cm3": 5.31}, "thermal_conductivity": {"method": "Calculated by the harmonic theory of Allen and Feldman, in r²SCAN+rVV10 without spin, by our plane-wave PAW DFT code. That relaxed the cell's atoms again at its volume, to 0.003 eV/Å, and found its force constants by perturbation theory, at 300 eV and Γ. They were interpolated to 4×4×4 wavevectors. The long-ranged forces of the Born charges are left out in this cell, where the filled and empty levels at that k-point, which may be a defect's, lie within 0.5 eV, and the levels there are smeared by 0.05 eV. A mode's diffusivity sums its couplings to the others by the heat flux, and we gave that sum's delta function a Gaussian's standard deviation of 0.27 meV, which is four spacings of the lower half of the modes. The modes have Bose–Einstein statistics, and the structure is frozen at every temperature. Anharmonicity, the long free paths of sound waves, any electrons' heat and a film's interfaces are left out.", "known_error": "It usually reads low, and it failed its check on changes. For about 35 chalcogenide glasses and films at room temperature, it gave a median of about 0.75 of the measured value, and 0.6 to 1.15 for eight in ten. Most bulk selenides read about 0.7, as did Ge₂Sb₂Te₅, the best-measured film, while one laboratory's films and two Te-rich glasses mostly read high. It followed the changes among bulk Ge–Ga–Se glasses, but among like tellurides it did worse than assuming none. Other temperatures are unchecked, and many such glasses soften or crystallise below 600 K.", "cautions": ["Some of these results are doubtful; see the notes after them."], "at_300_k_w_per_m_k": 0.129, "along_x_y_and_z_at_300_k_w_per_m_k": [0.133, 0.131, 0.123], "by_temperature_w_per_m_k": {"100 K": 0.122, "150 K": 0.126, "200 K": 0.128, "250 K": 0.128, "300 K": 0.129, "400 K": 0.129, "500 K": 0.129, "600 K": 0.13}, "notes_on_the_results": {"cautions": ["In this cell, some interpolated modes away from Γ are imaginary, and are left out."]}}, "run_times": ["r²SCAN+rVV10 relaxation, perturbation theory and Allen–Feldman sums in our DFT code (100 atoms): 3,128 s on 16 vCPUs (AMD EPYC)."]}